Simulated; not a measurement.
{"series": "Capture at the (+6/+5) level of Te on an anion's site, in several hosts", "what_changes": "the host", "about": "These values are gathered from the members' own records, and the series may have further members that aren't given here. A pair of members is compared in the methods that have both. The methods disagree on it if two put it in opposite orders, each by more than any stated margin, and it's otherwise too close to tell if one is within that margin. Signs are counted likewise. A percentage is null where the mean size is within the margin. Agreement between methods doesn't show that they're right.", "quantities": [{"quantity": "the level above the valence band, in eV", "methods_and_checks": ["DFT, in supercells of 120 to 224 sites, with the screened hybrid HSE06, r²SCAN with 1/ε∞ of exact exchange (DD-r²SCAN), the middle-range hybrid HISS and plain r²SCAN. Each has its own band edges and its own curves, along the line between the two charges' minima. A small v is a vacancy. HSE06's levels passed their lab check, missing 55 measured ones, mostly in Si, Ge and GaN, by 0.13 eV on average (10% of the gap), while HISS's and r²SCAN's failed it. HSE06's differences within a host missed by 0.14 eV, nearly their own mean size, its only three in oxides were about 0.4 eV too shallow, and no gate oxide or silicon nitride was checked."], "members": [{"member": "Te_O in monoclinic ZrO₂", "note": "It lies on site 1 of O's 2 kinds (4 Zr at a mean 2.21 Å in the crystal). +5 is never the stable charge. Its own record has further notes. In Te_O(+6), Te has left its site. In Te_O(+5), Te has left its site.", "HSE06": 1.5, "DD-r²SCAN": 1.78, "HISS": 2.23, "r²SCAN": 0.92}, {"member": "Te_O in monoclinic HfO₂", "note": "It lies on site 1 of O's 2 kinds (4 Hf at a mean 2.20 Å in the crystal). +5 is never the stable charge. Its own record has further notes. In Te_O(+6), Te has left its site. In Te_O(+5), Te has left its site.", "HSE06": 1.18, "DD-r²SCAN": 1.55, "HISS": 1.72, "r²SCAN": 0.64}, {"member": "Te_O in α-Al₂O₃", "note": "Its own record has further notes. In Te_O(+6), Te has left its site. In Te_O(+5), Te has left its site. The search for starts, in HSE06 or r²SCAN, met a state well under its own lowest Te_O(+6), at this charge or another, in which the host had rearranged further or another defect had formed. That state wasn't taken as a start.", "HSE06": 1.39, "DD-r²SCAN": 2.32, "HISS": 1.99, "r²SCAN": 0.57}], "agreement": {"margin": 0.03, "all methods": {"on_each_member's_sign": {"agree": 3, "disagree": 0}, "on_each_pair's_order": {"agree": 1, "disagree": 2}}, "DD-r²SCAN against HSE06": {"on_each_member's_sign": {"agree": 3, "disagree": 0}, "on_each_pair's_order": {"agree": 2, "disagree": 1}, "mean_difference": 0.527, "mean_absolute_difference_as_percent_of_the_mean_size": 38.8, "mean_absolute_difference_in_changes_between_members_as_percent_of_their_mean_size": 203.1}, "HISS against HSE06": {"on_each_member's_sign": {"agree": 3, "disagree": 0}, "on_each_pair's_order": {"agree": 3, "disagree": 0}, "mean_difference": 0.623, "mean_absolute_difference_as_percent_of_the_mean_size": 45.9, "mean_absolute_difference_in_changes_between_members_as_percent_of_their_mean_size": 59.4}, "r²SCAN against HSE06": {"on_each_member's_sign": {"agree": 3, "disagree": 0}, "on_each_pair's_order": {"agree": 2, "disagree": 1}, "mean_difference": -0.647, "mean_absolute_difference_as_percent_of_the_mean_size": 47.7, "mean_absolute_difference_in_changes_between_members_as_percent_of_their_mean_size": 87.5}}}, {"quantity": "the mean of the two charges' relaxation energies, in eV", "methods_and_checks": ["DFT, in supercells of 120 to 224 sites, with the screened hybrid HSE06, r²SCAN with 1/ε∞ of exact exchange (DD-r²SCAN), the middle-range hybrid HISS and plain r²SCAN. Each has its own band edges and its own curves, along the line between the two charges' minima. A small v is a vacancy. These missed their lab check: 20 in HSE06, mostly in GaN, were too large by 0.17 eV on average (53% of their mean), as an offset and not a factor, though changes within a host were good to 28%."], "members": [{"member": "Te_O in monoclinic ZrO₂", "note": "It lies on site 1 of O's 2 kinds (4 Zr at a mean 2.21 Å in the crystal). +5 is never the stable charge. Its own record has further notes. In Te_O(+6), Te has left its site. In Te_O(+5), Te has left its site.", "HSE06": 1.92, "DD-r²SCAN": 2.01, "HISS": 2.17, "r²SCAN": 1.7}, {"member": "Te_O in monoclinic HfO₂", "note": "It lies on site 1 of O's 2 kinds (4 Hf at a mean 2.20 Å in the crystal). +5 is never the stable charge. Its own record has further notes. In Te_O(+6), Te has left its site. In Te_O(+5), Te has left its site.", "HSE06": 1.98, "DD-r²SCAN": 2.09, "HISS": 2.23, "r²SCAN": 1.76}, {"member": "Te_O in α-Al₂O₃", "note": "Its own record has further notes. In Te_O(+6), Te has left its site. In Te_O(+5), Te has left its site.", "HSE06": 1.78, "DD-r²SCAN": 2.06, "HISS": 2.06, "r²SCAN": 1.6}], "agreement": {"margin": 0.03, "all methods": {"on_each_member's_sign": {"agree": 3, "disagree": 0}, "on_each_pair's_order": {"agree": 1, "disagree": 1, "too_close_to_tell": 1}}, "DD-r²SCAN against HSE06": {"on_each_member's_sign": {"agree": 3, "disagree": 0}, "on_each_pair's_order": {"agree": 1, "disagree": 1, "too_close_to_tell": 1}, "mean_difference": 0.16, "mean_absolute_difference_as_percent_of_the_mean_size": 8.5, "mean_absolute_difference_in_changes_between_members_as_percent_of_their_mean_size": 95.0}, "HISS against HSE06": {"on_each_member's_sign": {"agree": 3, "disagree": 0}, "on_each_pair's_order": {"agree": 3, "disagree": 0}, "mean_difference": 0.26, "mean_absolute_difference_as_percent_of_the_mean_size": 13.7, "mean_absolute_difference_in_changes_between_members_as_percent_of_their_mean_size": 15.0}, "r²SCAN against HSE06": {"on_each_member's_sign": {"agree": 3, "disagree": 0}, "on_each_pair's_order": {"agree": 3, "disagree": 0}, "mean_difference": -0.207, "mean_absolute_difference_as_percent_of_the_mean_size": 10.9, "mean_absolute_difference_in_changes_between_members_as_percent_of_their_mean_size": 20.0}}}, {"quantity": "the classical barrier to capturing an electron, in eV, where the level is in the gap and the curves give one under 2.5", "methods_and_checks": ["DFT, in supercells of 120 to 224 sites, with the screened hybrid HSE06, r²SCAN with 1/ε∞ of exact exchange (DD-r²SCAN), the middle-range hybrid HISS and plain r²SCAN. Each has its own band edges and its own curves, along the line between the two charges' minima. A small v is a vacancy. These missed their lab check: half of 16 in HSE06 were 0.12 to 2.3 eV where the measured activation energy is under 0.09, so a high one doesn't show that the real capture is slow."], "members": [{"member": "Te_O in monoclinic ZrO₂", "note": "It lies on site 1 of O's 2 kinds (4 Zr at a mean 2.21 Å in the crystal). +5 is never the stable charge. Its own record has further notes. In Te_O(+6), Te has left its site. In Te_O(+5), Te has left its site."}, {"member": "Te_O in monoclinic HfO₂", "note": "It lies on site 1 of O's 2 kinds (4 Hf at a mean 2.20 Å in the crystal). +5 is never the stable charge. Its own record has further notes. In Te_O(+6), Te has left its site. In Te_O(+5), Te has left its site. HSE06's is over 2.5."}, {"member": "Te_O in α-Al₂O₃", "note": "Its own record has further notes. In Te_O(+6), Te has left its site. In Te_O(+5), Te has left its site. HSE06's is over 2.5."}]}, {"quantity": "the classical barrier to capturing a hole, in eV, where the level is in the gap and the curves give one under 2.5", "methods_and_checks": ["DFT, in supercells of 120 to 224 sites, with the screened hybrid HSE06, r²SCAN with 1/ε∞ of exact exchange (DD-r²SCAN), the middle-range hybrid HISS and plain r²SCAN. Each has its own band edges and its own curves, along the line between the two charges' minima. A small v is a vacancy. These missed their lab check: half of 16 in HSE06 were 0.12 to 2.3 eV where the measured activation energy is under 0.09, so a high one doesn't show that the real capture is slow."], "members": [{"member": "Te_O in monoclinic ZrO₂", "note": "It lies on site 1 of O's 2 kinds (4 Zr at a mean 2.21 Å in the crystal). +5 is never the stable charge. Its own record has further notes. In Te_O(+6), Te has left its site. In Te_O(+5), Te has left its site.", "HSE06": 0.02, "DD-r²SCAN": 0.0, "HISS": 0.03}, {"member": "Te_O in monoclinic HfO₂", "note": "It lies on site 1 of O's 2 kinds (4 Hf at a mean 2.20 Å in the crystal). +5 is never the stable charge. Its own record has further notes. In Te_O(+6), Te has left its site. In Te_O(+5), Te has left its site.", "DD-r²SCAN": 0.03, "HISS": 0.04}, {"member": "Te_O in α-Al₂O₃", "note": "Its own record has further notes. In Te_O(+6), Te has left its site. In Te_O(+5), Te has left its site.", "HSE06": 0.0, "HISS": 0.02}]}]}